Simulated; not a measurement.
{"material": "amorphous SiO₂/largely crystalline HfO₂ with an oxide layer of 75% Lu and 25% La", "family": "dipole layers between amorphous silica and largely crystalline hafnia", "design": {"dopant": "La", "codopant": "Lu", "share": 75}, "added_cations_1e14_per_cm2": {"La": 1.81, "Lu": 5.44}, "method": "Learned potentials made this structure. NEP89 quenched the two films, and PET-MAD relaxed them, and then, with every mass set to 25 u, melted the middle of the stack at 5000 K, held it at 3200 K for 4.5 ps, cooled it to 1400 K in 9 ps and then to 100 K, and relaxed it. r²SCAN at 500 eV (PAW, Γ point, dipole correction) then relaxed it for up to 12 steps, towards 0.12 eV/Å. Atoms tagged 0 stayed where the potentials put them, and those tagged 2 moved as one body. The undoped stacks' and crystalline oxides' values were calculated beforehand in the DFT code, with the same PAW files. A threshold shift is the vacuum step of a blank, which is the same stack with a layer of HfO₂, less this stack's.", "check_against_measurements": "This method missed its check: for six elements, differences between mean shifts were 0.32 V off, where 0.25 was allowed and predicting no change gives 0.44. That supports a large change's direction, and not its size. The other quantities are unchecked. No measured shift was compared for Lu.", "limits": "There is no silicon channel, gate metal or fixed charge, and the layer was put at the interface by hand. The potentials have no explicit long-range electrostatics. PET-MAD's energies favour large dipoles more than r²SCAN's do, so it probably exaggerates differences between layers. The slab's free faces can set its gap. The melt's height is fixed by an assumed volume for each oxide, which the added thickness mostly repeats.", "note": "This is one small glass. Its step scatters from glass to glass by 0.6 to 1.2 V, depending on the layer, so only the mean of many is a prediction. A state's shares are as the DFT code divides it among the atoms, and another division would give other shares.", "zero_of_the_shifts": "The blank only adds HfO₂ to HfO₂, which should shift nothing, yet its vacuum step lies 0.26 ± 0.05 V from that of the stack with no layer, for an unknown cause. So the zero of these shifts is unsure by about that much, and those from the blank were mostly more negative than the measured ones.", "threshold_shift_of_all_cells_V": {"mean": -0.294, "standard_error": 0.073, "cells": 128, "mean_from_the_stack_with_no_layer": -0.029}, "r2SCAN": {"vacuum_step_hafnia_less_silica_eV": -0.691, "slab_gap_eV": 4.12, "highest_filled_state_shares": {"O": 0.87, "Si": 0.0, "Hf": 0.01, "Lu": 0.11, "La": 0.01}, "lowest_empty_state_shares": {"O": 0.63, "Si": 0.36, "Hf": 0.01, "Lu": 0.01, "La": 0.0}, "threshold_shift_V": -0.77, "largest_force_left_eV_per_angstrom": 0.101, "dopants": {"La": {"effective_coordination_number": 5.78, "oxygen_bond_angstrom": 2.462, "share_of_its_oxygens_on_Si": 0.55, "share_of_its_oxygens_on_Hf": 0.45}, "Lu": {"effective_coordination_number": 5.21, "oxygen_bond_angstrom": 2.208, "share_of_its_oxygens_on_Si": 0.32, "share_of_its_oxygens_on_Hf": 0.75}}, "Si_O_Si_bridges": 41, "oxygens_on_one_Si": 13, "O_O_bonds": 0}, "structure_from_the_learned_potentials": {"cell_angstrom": [10.5, 10.5, 29.0], "elements": "O Si O O O O O O O O O O O Si Si Si O O Si Si O O O O Si Si O Si Si O Si O Si O O O O Si O Si Si O O O Si O O O O O Si O O O O O O O Si O Si O Si O O Si Si Si Si O O O Hf O O Hf Hf O O O O O O O O O O O O Hf O O O Hf O Hf O O O O O O Hf O Hf O O Hf Hf Hf O O Hf O O O Hf Hf O O O O Hf O Hf Hf O Hf O Hf O Hf O O Hf Hf O O O Hf O O O Hf O Lu La Lu O O O O Lu O Lu O O Lu O La O O O Lu", "tags": "01100111000100001100110111110001100100111000001010010110000111100011001111121122222111212221111211212221112211212222112211212122112221122211121211111111111111111111", "positions_angstrom": [[9.02, 7.674, 6.018], [8.089, 0.012, 11.464], [3.161, 7.994, 10.742], [6.569, 7.898, 8.628], [5.704, 0.952, 7.669], [4.021, 7.816, 13.355], [7.181, 10.378, 12.844], [5.59, 1.824, 12.081], [7.184, 9.766, 6.08], [5.627, 4.313, 5.452], [6.888, 3.154, 7.336], [0.37, 4.375, 12.493], [9.786, 10.264, 5.977], [10.114, 6.482, 6.356], [3.222, 9.884, 6.298], [6.782, 3.162, 5.708], [9.452, 9.63, 11.606], [6.856, 0.852, 16.349], [4.653, 4.762, 6.717], [9.652, 3.538, 5.992], [5.764, 6.044, 10.408], [0.702, 8.329, 10.042], [3.261, 10.345, 7.85], [5.964, 2.684, 9.701], [5.549, 0.311, 12.715], [1.975, 7.281, 9.894], [2.41, 0.852, 10.312], [9.899, 8.149, 11.006], [9.175, 4.836, 8.614], [6.327, 1.685, 5.218], [5.993, 0.391, 6.145], [7.24, 9.94, 10.206], [1.64, 0.233, 13.707], [0.166, 2.249, 5.851], [3.303, 5.57, 6.293], [10.155, 6.826, 11.911], [5.41, 5.811, 7.683], [2.508, 6.942, 6.71], [2.186, 9.631, 12.635], [5.967, 5.411, 11.911], [7.759, 8.732, 9.272], [2.224, 7.022, 8.302], [3.272, 8.268, 6.217], [9.987, 6.098, 7.948], [8.67, 9.215, 6.508], [1.891, 0.118, 5.676], [8.582, 7.704, 10.185], [4.352, 3.371, 7.554], [8.078, 1.635, 11.171], [10.084, 5.055, 5.546], [0.534, 0.724, 6.38], [9.814, 4.646, 10.099], [1.067, 7.062, 5.998], [1.976, 10.106, 15.199], [6.96, 6.146, 12.977], [8.748, 9.251, 8.13], [8.274, 3.358, 5.136], [9.363, 3.619, 7.575], [5.638, 2.512, 8.142], [6.967, 4.005, 11.784], [3.972, 2.491, 17.924], [4.633, 4.98, 12.698], [0.224, 5.373, 11.279], [4.597, 10.316, 5.578], [0.81, 0.624, 8.009], [6.348, 6.304, 8.883], [6.7, 2.537, 11.132], [3.495, 8.758, 12.174], [2.168, 0.381, 8.899], [7.698, 5.417, 8.878], [3.985, 2.075, 16.363], [1.604, 5.846, 10.541], [7.012, 7.366, 18.488], [2.539, 3.126, 18.328], [7.229, 8.757, 20.157], [1.978, 0.731, 23.431], [1.87, 4.618, 19.71], [0.24, 3.447, 20.148], [3.727, 7.13, 23.863], [3.727, 9.936, 23.804], [7.226, 9.938, 23.811], [7.229, 1.88, 23.862], [3.728, 4.687, 23.809], [3.761, 3.932, 20.317], [7.194, 3.435, 20.17], [5.17, 6.405, 18.732], [8.967, 4.734, 21.855], [9.419, 8.912, 18.062], [8.976, 7.455, 22.047], [8.976, 0.733, 23.433], [5.476, 9.982, 21.85], [2.432, 6.462, 19.095], [7.351, 0.7, 19.361], [5.59, 10.219, 19.76], [0.002, 0.799, 19.669], [1.978, 5.981, 23.436], [6.872, 7.3, 16.509], [7.284, 5.9, 19.885], [8.966, 9.982, 21.849], [9.383, 5.457, 15.015], [7.225, 4.689, 23.817], [5.476, 4.733, 21.854], [5.478, 0.732, 23.435], [0.791, 4.97, 17.825], [0.344, 7.194, 18.6], [9.456, 9.201, 15.288], [3.727, 1.878, 23.861], [0.228, 3.318, 22.335], [9.011, 4.742, 19.614], [0.993, 5.271, 15.879], [1.975, 4.729, 21.853], [1.771, 8.736, 18.132], [3.729, 8.567, 22.332], [1.978, 2.203, 22.044], [5.478, 7.454, 22.05], [1.975, 9.978, 21.848], [3.714, 7.764, 18.315], [0.526, 9.742, 16.547], [0.225, 9.937, 23.801], [0.228, 7.13, 23.861], [8.925, 6.415, 18.124], [9.888, 0.92, 16.615], [0.228, 8.566, 22.331], [2.883, 5.208, 15.193], [7.227, 3.323, 22.338], [9.012, 10.036, 19.704], [7.229, 7.131, 23.864], [3.728, 3.318, 22.335], [8.905, 3.395, 18.067], [5.605, 4.678, 19.788], [0.229, 1.878, 23.86], [8.976, 5.984, 23.438], [5.48, 2.205, 22.049], [0.273, 8.747, 20.209], [7.799, 4.565, 14.095], [5.478, 5.982, 23.439], [8.978, 2.206, 22.047], [0.226, 4.688, 23.806], [3.676, 9.142, 20.048], [1.716, 10.171, 19.607], [0.104, 5.954, 20.129], [1.977, 7.452, 22.046], [6.121, 4.462, 15.043], [7.227, 8.572, 22.335], [5.529, 9.003, 18.211], [4.619, 6.445, 14.792], [4.084, 3.12, 14.201], [0.228, 2.728, 13.74], [5.306, 3.471, 18.13], [4.933, 0.593, 14.144], [0.044, 0.609, 13.658], [0.729, 3.313, 15.686], [8.507, 0.602, 15.002], [4.491, 1.126, 18.764], [8.886, 7.317, 15.966], [1.73, 0.616, 17.833], [4.736, 9.784, 11.809], [0.42, 2.446, 17.763], [8.557, 2.703, 14.117], [4.618, 10.276, 16.193], [2.275, 1.747, 13.558], [3.936, 7.82, 16.378], [0.538, 7.268, 16.463], [7.168, 2.258, 17.923]]}, "structure_after_r2SCAN": {"cell_angstrom": [10.5, 10.5, 29.0], "elements": "O Si O O O O O O O O O O O Si Si Si O O Si Si O O O O Si Si O Si Si O Si O Si O O O O Si O Si Si O O O Si O O O O O Si O O O O O O O Si O Si O Si O O Si Si Si Si O O O Hf O O Hf Hf O O O O O O O O O O O O Hf O O O Hf O Hf O O O O O O Hf O Hf O O Hf Hf Hf O O Hf O O O Hf Hf O O O O Hf O Hf Hf O Hf O Hf O Hf O O Hf Hf O O O Hf O O O Hf O Lu La Lu O O O O Lu O Lu O O Lu O La O O O Lu", "tags": "01100111000100001100110111110001100100111000001010010110000111100011001111121122222111212221111211212221112211212222112211212122112221122211121211111111111111111111", "positions_angstrom": [[9.02, 7.674, 6.018], [8.093, -0.005, 11.392], [3.213, 7.839, 10.702], [6.569, 7.898, 8.628], [5.704, 0.952, 7.669], [4.134, 7.82, 13.309], [7.126, 10.302, 12.724], [5.591, 1.759, 11.97], [7.184, 9.766, 6.08], [5.627, 4.313, 5.452], [6.888, 3.154, 7.336], [0.412, 4.325, 12.474], [9.786, 10.264, 5.977], [10.114, 6.482, 6.356], [3.222, 9.884, 6.298], [6.782, 3.162, 5.708], [9.438, 9.596, 11.502], [6.639, 0.6, 16.107], [4.653, 4.762, 6.717], [9.652, 3.538, 5.992], [5.756, 6.032, 10.393], [0.72, 8.274, 10.034], [3.261, 10.345, 7.85], [5.983, 2.723, 9.68], [5.494, 0.233, 12.549], [1.977, 7.214, 9.888], [2.396, 0.866, 10.309], [9.902, 8.103, 10.974], [9.175, 4.836, 8.614], [6.327, 1.685, 5.218], [5.993, 0.391, 6.145], [7.231, 9.952, 10.137], [1.532, 0.056, 13.517], [0.166, 2.249, 5.851], [3.303, 5.57, 6.293], [10.143, 6.775, 11.881], [5.41, 5.811, 7.683], [2.508, 6.942, 6.71], [2.16, 9.468, 12.471], [5.882, 5.37, 11.882], [7.762, 8.718, 9.262], [2.224, 7.022, 8.302], [3.272, 8.268, 6.217], [9.987, 6.098, 7.948], [8.67, 9.215, 6.508], [1.891, 0.118, 5.676], [8.582, 7.667, 10.152], [4.352, 3.371, 7.554], [8.102, 1.622, 11.112], [10.084, 5.055, 5.546], [0.534, 0.724, 6.38], [9.791, 4.603, 10.098], [1.067, 7.062, 5.998], [1.835, 9.896, 14.995], [6.783, 6.069, 13.048], [8.748, 9.251, 8.13], [8.274, 3.358, 5.136], [9.363, 3.619, 7.575], [5.638, 2.512, 8.142], [6.952, 3.979, 11.768], [3.697, 2.183, 17.672], [4.529, 4.882, 12.573], [0.219, 5.325, 11.265], [4.597, 10.316, 5.578], [0.81, 0.624, 8.009], [6.348, 6.304, 8.883], [6.718, 2.513, 11.096], [3.536, 8.665, 12.087], [2.168, 0.381, 8.899], [7.698, 5.417, 8.878], [3.707, 1.762, 16.121], [1.582, 5.774, 10.496], [6.726, 7.063, 18.189], [2.283, 2.881, 18.033], [6.986, 8.449, 19.839], [1.717, 0.435, 23.123], [1.615, 4.355, 19.417], [-0.019, 3.176, 19.818], [3.466, 6.833, 23.555], [3.466, 9.64, 23.496], [6.965, 9.642, 23.503], [6.968, 1.584, 23.554], [3.466, 4.391, 23.501], [3.498, 3.635, 20.021], [6.927, 3.145, 19.857], [4.897, 6.092, 18.415], [8.706, 4.438, 21.547], [9.224, 8.686, 17.735], [8.715, 7.159, 21.74], [8.715, 0.437, 23.126], [5.215, 9.686, 21.542], [2.169, 6.21, 18.858], [7.097, 0.408, 19.063], [5.347, 9.933, 19.468], [-0.254, 0.504, 19.444], [1.716, 5.685, 23.128], [6.571, 6.977, 16.161], [7.006, 5.613, 19.586], [8.705, 9.686, 21.541], [9.213, 5.229, 14.812], [6.964, 4.393, 23.509], [5.215, 4.437, 21.546], [5.217, 0.436, 23.127], [0.571, 4.772, 17.52], [0.108, 6.93, 18.309], [9.248, 8.984, 14.999], [3.466, 1.581, 23.553], [-0.033, 3.022, 22.028], [8.75, 4.492, 19.317], [0.852, 5.085, 15.59], [1.714, 4.433, 21.545], [1.544, 8.484, 17.852], [3.468, 8.271, 22.024], [1.717, 1.907, 21.736], [5.216, 7.158, 21.742], [1.714, 9.682, 21.54], [3.454, 7.492, 18.077], [0.319, 9.498, 16.285], [-0.036, 9.641, 23.493], [-0.033, 6.833, 23.553], [8.656, 6.197, 17.838], [9.681, 0.695, 16.366], [-0.033, 8.27, 22.023], [2.79, 5.012, 15.007], [6.966, 3.027, 22.03], [8.768, 9.752, 19.399], [6.968, 6.835, 23.556], [3.467, 3.022, 22.027], [8.656, 3.171, 17.758], [5.329, 4.381, 19.488], [-0.032, 1.582, 23.552], [8.715, 5.688, 23.131], [5.219, 1.909, 21.741], [0.014, 8.452, 19.909], [7.625, 4.315, 13.986], [5.217, 5.686, 23.131], [8.716, 1.91, 21.739], [-0.035, 4.392, 23.498], [3.437, 8.833, 19.782], [1.466, 9.9, 19.34], [-0.165, 5.678, 19.833], [1.716, 7.156, 21.738], [5.967, 4.143, 14.938], [6.966, 8.276, 22.027], [5.284, 8.712, 17.924], [4.651, 6.284, 14.699], [3.88, 2.983, 14.07], [0.079, 2.529, 13.504], [5.031, 3.162, 17.854], [4.782, 0.457, 13.93], [-0.067, 0.395, 13.465], [0.588, 3.116, 15.426], [8.299, 0.395, 14.802], [4.184, 0.829, 18.54], [8.657, 7.11, 15.683], [1.472, 0.371, 17.596], [4.722, 9.71, 11.602], [0.181, 2.231, 17.476], [8.413, 2.485, 13.912], [4.355, 9.978, 15.897], [2.132, 1.573, 13.352], [3.672, 7.594, 16.15], [0.319, 7.055, 16.17], [6.924, 2.012, 17.665]]}, "run_times": ["melt and quench of 2 cells with the learned potential PET-MAD, 64 runs (164 atoms): 2,063 to 4,478 s each on 4 vCPUs (AMD EPYC, Intel Xeon).", "r²SCAN relaxation, 128 runs (164 atoms): 134 to 1,118 s each on 16 vCPUs (AMD EPYC, Intel Xeon).", "HSE06 single point, 4 runs (164 atoms): 460 to 933 s each on 16 vCPUs (AMD EPYC, Intel Xeon)."]}